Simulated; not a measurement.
{"reaction": "Zr(iBu)4 → Zr(iBu)3 + iBu", "what": "Loss of iBu from tetraisobutylzirconium as a radical, in the gas", "ligands": {"iBu": "isobutyl"}, "about": "Each species is calculated as one uncharged molecule in vacuum, in its lowest form found, whatever its form in a real solid, liquid or vapour. Molecules are chosen to fill series, and some have never been made.", "series": ["Loss of iBu from M(iBu)4 as a radical, in the gas", "Loss of X from ZrX4 as a radical, in the gas", "Loss of iBu from Zr(iBu)Z3 as a radical, in the gas"], "method": {"program": "The DFT code, in Gaussian basis sets, with all electrons and scalar relativity (X2C).", "structures": "Shapes, conformers and spins were searched with the learned potential OrbMol-v2. The lowest few of each spin were then relaxed in PBE0-D3(BJ), which also gave the harmonic vibrations. That used x2c-TZVPPall on C and H, and the energies' basis on other atoms.", "energies": "Single points on those structures, each with a search for lower electronic states, in x2c-TZVPPall (quadruple zeta from K on) with added diffuse functions, and with no counterpoise correction. Open shells are unrestricted, and so is a singlet where that lowers it. Each species has the spin that is lowest in ωB97M-V, which is the main method. ωB97M(2) is a double hybrid. Its second-order term can fail badly for a partly filled d shell, above all in the first row.", "thermal_terms": "An ideal gas at 1 bar, of rigid rotors with PBE0-D3(BJ)'s unscaled harmonic vibrations. The entropy of modes under about 100 cm⁻¹ is damped by Grimme's formula. Only one conformer counts, so entropies and free energies of floppy molecules are rough. All the methods share these terms, and the spin–orbit shift.", "charges_and_bond_orders": "Intrinsic charges and spin populations come from the DFT code's own form of intrinsic atomic orbitals, and bond orders are Wiberg–Mayer indices in similar orbitals.", "spin_orbit_coupling": "Its shift is that of self-consistent two-component PBE0, in a triple-zeta basis with spin–orbit core potentials on heavy atoms. A light degenerate radical has its first-order lowering instead, and a free F, Cl or Br atom has its hydride's shift plus that lowering (an atom's from the DFT code's built-in PBE atom)."}, "check_against_measurements": "This reaction counts as unchecked, as the check had too few cases like it. On 30 measured transition metals' bond enthalpies (nearly all to F, Cl or methyl, and none of them to Zr or Hf), ωB97M-V is off by a mean of 18 kJ/mol (4.8%), and passes the marks that were set beforehand.", "check_of_the_search": "Of 139 random reactions that were searched again, with 2.5 times the effort and other random starts, 0 of 263 species and 2 of 32 saddles came out over 4 kJ/mol lower. The largest fall in a barrier was 41 kJ/mol (13%). The reaction enthalpies moved by a mean of 0.1 kJ/mol (0.04%). That leaves out 1 whose repeat hadn't ended.", "products_less_reactants": {"enthalpy_at_298_K_kJ_per_mol": {"ωB97M-V": 306.1, "PBE0-D3(BJ)": 290.0, "r²SCAN-D4": 277.9, "ωB97M(2)": 305.4}, "agreement": "The 4 values agree on its sign. They span 28 kJ/mol, or 9% of ωB97M-V's.", "its_parts_kJ_per_mol": {"ωB97M-V electronic energy": 316.2, "spin–orbit shift": 0.0, "PBE0-D3(BJ) zero-point energy": -10.9, "heating to 298 K": 0.9}, "PBE0-D3(BJ)_entropy_at_298_K_J_per_mol_K": 204, "ωB97M-V_Gibbs_energy_at_1_bar_kJ_per_mol": {"298 K": 245, "500 K": 201, "700 K": 157}, "D3(BJ)_dispersion's_part_of_PBE0's_value_kJ_per_mol": 22.2}, "the_broken_bond_in_PBE0-D3(BJ)": {"ligand": "iBu", "distances_Å": {"Zr–C": 2.228}, "bond_order": 0.85, "relaxed_force_constant_N_per_m": 168, "ligand's_intrinsic_charge_e": -0.36, "ligand's_Bader_charge_e": -0.55, "electronic_energy_to_part_the_unrelaxed_fragments_kJ_per_mol": 352, "their_relaxation_afterwards_kJ_per_mol": {"the rest": -14, "the ligand": -38}}, "ceilings_on_the_rate": {"method": "A rough ceiling, as no path was searched: the equilibrium constant, times the rate at which the two products would rejoin if every collision of hard spheres 5 Å across did so, and at most kT/h. A barrier to rejoining, a change of spin or the need to line up makes the real rate lower, perhaps by powers of ten. It's the forward rate alone, in the high-pressure limit, so a small molecule at a reactor's pressure can be far slower, and a surface far faster. The rates aren't checked against measurements, and an error of 10 kJ/mol changes one 8-fold at 300 °C. The methods share their entropies, whose error can be tenfold too, and isn't in the spread.", "200 °C": {"log10_of_the_rate_per_s": {"ωB97M-V": -13.1, "PBE0-D3(BJ)": -11.3, "r²SCAN-D4": -10.0, "ωB97M(2)": -13.0}, "spread_across_methods_in_powers_of_ten": 3.1, "in_ωB97M-V": {"set_by": "the products' parting", "ΔH_kJ_per_mol": 305, "log10_of_the_prefactor_of_exp(−ΔH/RT)_per_s": 20.5}}, "300 °C": {"log10_of_the_rate_per_s": {"ωB97M-V": -7.2, "PBE0-D3(BJ)": -5.7, "r²SCAN-D4": -4.6, "ωB97M(2)": -7.1}, "spread_across_methods_in_powers_of_ten": 2.6, "in_ωB97M-V": {"set_by": "the products' parting", "ΔH_kJ_per_mol": 304, "log10_of_the_prefactor_of_exp(−ΔH/RT)_per_s": 20.5}}, "400 °C": {"log10_of_the_rate_per_s": {"ωB97M-V": -3.0, "PBE0-D3(BJ)": -1.7, "r²SCAN-D4": -0.8, "ωB97M(2)": -2.9}, "spread_across_methods_in_powers_of_ten": 2.2, "in_ωB97M-V": {"set_by": "the products' parting", "ΔH_kJ_per_mol": 303, "log10_of_the_prefactor_of_exp(−ΔH/RT)_per_s": 20.5}}}, "species": [{"species": "Zr(iBu)4", "name": "tetraisobutylzirconium", "formula": "C16H36Zr", "spin": "singlet", "starts_relaxed": {"by the learned potential": 52, "by DFT, until clearly higher": 2}, "in_PBE0-D3(BJ)": {"bonds_to_the_centre": [{"ligand": "iBu", "count": 4, "distances_Å": {"Zr–C": 2.225}, "bond_order": 0.86, "relaxed_force_constant_N_per_m": 170, "ligand's_intrinsic_charge_e": -0.36}], "angles_degrees": {"C–Zr–C": [108, 109, 113]}, "centre's_charge_e": {"intrinsic": 1.43, "Bader": 2.18}, "dipole_moment_D": 0.28, "highest_filled_level_eV": -6.71, "orbital_gap_eV": 5.91, "zero_point_energy_kJ_per_mol": 1256.1, "entropy_at_298_K_J_per_mol_K": 726, "strongest_harmonic_infrared_bands_[cm⁻¹,km/mol]": [[1190, 83], [3019, 82], [3027, 256], [3088, 184], [3113, 318]], "atoms_Å": "Zr 0.000 0.000 0.000; C -0.802 0.054 4.540; C -0.486 -0.494 3.153; C -1.434 -1.636 2.809; C -0.532 0.592 2.078; H -0.739 -0.725 5.306; H -0.112 0.854 4.812; H -1.815 0.467 4.562; H 0.532 -0.904 3.188; H -2.463 -1.271 2.744; H -1.190 -2.102 1.849; H -1.407 -2.423 3.566; H -1.553 1.008 2.029; H 0.118 1.436 2.355; C 1.541 0.534 -3.118; C 1.905 1.603 -2.095; C 2.262 2.908 -2.798; C 0.782 1.782 -1.076; H 0.623 0.807 -3.647; H 1.375 -0.443 -2.651; H 2.329 0.404 -3.864; H 2.803 1.264 -1.562; H 1.401 3.283 -3.360; H 2.547 3.676 -2.077; H 3.090 2.775 -3.500; H -0.114 2.172 -1.592; H 1.048 2.549 -0.333; C -3.231 1.369 -0.783; C -3.182 -0.144 -0.618; C -4.337 -0.795 -1.371; C -1.826 -0.696 -1.059; H -2.469 1.875 -0.182; H -3.061 1.646 -1.828; H -4.201 1.774 -0.485; H -3.317 -0.368 0.447; H -4.330 -1.879 -1.239; H -5.305 -0.417 -1.029; H -4.255 -0.591 -2.442; H -1.673 -0.478 -2.129; H -1.813 -1.794 -0.977; C 3.835 -2.540 0.258; C 2.939 -1.322 0.065; C 3.254 -0.262 1.115; C 1.455 -1.685 0.091; H 4.894 -2.275 0.202; H 3.634 -3.298 -0.502; H 3.653 -2.994 1.236; H 3.173 -0.897 -0.919; H 2.993 -0.622 2.114; H 4.315 -0.004 1.121; H 2.701 0.668 0.942; H 1.222 -2.430 -0.683; H 1.223 -2.175 1.053"}}, {"species": "Zr(iBu)3", "name": "triisobutylzirconium", "formula": "C12H27Zr", "spin": "doublet", "⟨S²⟩_in_ωB97M-V": 0.751, "starts_relaxed": {"by the learned potential": 72, "by DFT, until clearly higher": 2}, "in_PBE0-D3(BJ)": {"bonds_to_the_centre": [{"ligand": "iBu", "count": 2, "distances_Å": {"Zr–C": 2.196}, "bond_order": 0.88, "relaxed_force_constant_N_per_m": 145, "ligand's_intrinsic_charge_e": -0.36}, {"ligand": "iBu", "count": 1, "distances_Å": {"Zr–C": 2.221}, "bond_order": 0.87, "relaxed_force_constant_N_per_m": 161, "ligand's_intrinsic_charge_e": -0.37}], "angles_degrees": {"C–Zr–C": [110, 117, 119]}, "centre's_charge_e": {"intrinsic": 1.07, "Bader": 1.68}, "centre's_intrinsic_spin_population": 1.03, "dipole_moment_D": 0.42, "highest_filled_level_eV": -4.55, "orbital_gap_eV": 3.34, "zero_point_energy_kJ_per_mol": 939.0, "entropy_at_298_K_J_per_mol_K": 617, "strongest_harmonic_infrared_bands_[cm⁻¹,km/mol]": [[2985, 81], [3030, 110], [3097, 103], [3106, 166], [3114, 164]], "atoms_Å": "Zr 0.000 0.000 0.000; C 1.012 -0.571 -3.724; C 2.052 -0.294 -2.648; C 2.384 1.191 -2.579; C 1.573 -0.810 -1.299; H 0.074 -0.053 -3.499; H 1.354 -0.234 -4.706; H 0.789 -1.638 -3.792; H 2.972 -0.820 -2.940; H 3.136 1.394 -1.813; H 2.770 1.559 -3.532; H 1.493 1.779 -2.337; H 1.382 -1.894 -1.337; H 2.374 -0.686 -0.532; C -1.942 -3.076 -1.073; C -1.629 -2.909 0.408; C -0.391 -3.706 0.793; C -1.477 -1.438 0.768; H -1.114 -2.709 -1.687; H -2.110 -4.125 -1.329; H -2.836 -2.514 -1.355; H -2.473 -3.333 0.969; H 0.485 -3.365 0.233; H -0.522 -4.770 0.579; H -0.167 -3.603 1.857; H -1.273 -1.322 1.854; H -2.420 -0.893 0.592; C -2.660 1.079 -2.314; C -1.588 2.110 -1.986; C -2.136 3.522 -2.163; C -1.028 1.881 -0.584; H -3.071 1.234 -3.314; H -2.267 0.060 -2.267; H -3.486 1.147 -1.600; H -0.774 1.985 -2.711; H -1.367 4.270 -1.960; H -2.508 3.684 -3.178; H -2.962 3.699 -1.469; H -1.838 2.013 0.153; H -0.284 2.661 -0.338"}}, {"species": "iBu", "name": "isobutyl radical", "formula": "C4H9", "smiles": "[CH2]C(C)C", "spin": "doublet", "⟨S²⟩_in_ωB97M-V": 0.753}], "run_times": ["search over shapes, conformers and spins, with the learned potential OrbMol-v2, 3 runs (13 to 53 atoms): 25 to 1,082 s each on 4 vCPUs (AMD EPYC).", "PBE0-D3(BJ) relaxations and vibrations, in the DFT code (53 atoms): 707 s on 32 vCPUs (Intel Xeon).", "single points in four functionals, with PBE0's charges and bond orders, in the DFT code (53 atoms): 324 s on 32 vCPUs (AMD EPYC).", "PBE0-D3(BJ) relaxations and vibrations, in the DFT code (40 atoms): 1,329 s on 16 vCPUs (AMD EPYC).", "single points in four functionals, with PBE0's charges and bond orders, in the DFT code (40 atoms): 591 s on 16 vCPUs (AMD EPYC).", "PBE0-D3(BJ) relaxations and vibrations, in the DFT code (13 atoms): 43 s on 4 vCPUs (AMD EPYC).", "single points in four functionals, with PBE0's charges and bond orders, in the DFT code (13 atoms): 35 s on 4 vCPUs (AMD EPYC).", "PBE0 single points without and with spin–orbit coupling, in the DFT code, 2 runs (40 to 53 atoms): 59 to 326 s each on 16 vCPUs (AMD EPYC).", "PBE0 single points without and with spin–orbit coupling, in the DFT code (13 atoms): 27 s on 4 vCPUs (AMD EPYC).", "PBE0-D3(BJ) single points of the two unrelaxed fragments, in the DFT code (40 atoms): 33 s on 16 vCPUs (AMD EPYC)."]}